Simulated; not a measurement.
{"material": "Zn on ZnO(000-1)", "family": "contacts to zinc oxide and gallium oxide", "design": {"semiconductor": "ZnO", "face": "(000-1)", "contact": "Zn"}, "name": "Zn on ZnO(000-1)", "semiconductor": "ZnO", "semiconductor_face": "(000-1)", "contact": "Zn", "contact_structure": "hcp", "contact_space_group": "P6_3/mmc", "spin": "none, so any magnetic order is left out", "terminating_element": null, "segregated_element": null, "method": "Periodic cells of alternating semiconductor and contact, each with two interfaces and its own orientation of the contact, which takes the strain. The learned potential PET-MAD chose each cell's endings and arrangement. Our DFT code then relaxed all but the semiconductor's middle in r²SCAN (PAW, 480 eV). A barrier joins r²SCAN's Fermi level to the bulk's HSE06 band edges through the electrostatic potential in that middle, with spin–orbit coupling in the valence edge. It is the named face's, and the interface energy is the mean of that face's and the opposite one's. The interface energy is against the bulk semiconductor and the strained contact, whose strain energy is the learned potential's, at the chemical potentials given, which are in the middle of any range that is left free, and against the pure element for any added atoms. That with no reservoir has each cell at the potentials that favour it least, of those that the two crystals allow. A relaxation has settled once its forces are under 0.12 eV/Å and the next step promises under 0.03 eV, or once they are under 0.35 eV/Å and two steps have gained under 0.03 eV.", "check_against_measurements": {"summary": "This method failed its comparison with measurements on such contacts. Against published electron barriers of 28 contacts on ZnO and β-Ga₂O₃, it was 0.57 eV off (root mean square), and 0.28 eV too low on average. The difference between two contacts was 0.75 eV off, which is worse than the 0.25 eV of predicting none, as it makes barriers vary with the metal far more than measured ones do. Compounds and interface energies are unchecked. That comparison came before the search was made to favour stoichiometric faces, and a rerun of most of its cases was still worse than predicting none. The calculated gaps of ZnO and β-Ga₂O₃ are only 2.50 and 4.19 eV, against a measured 3.35 (as quoted in Allen's thesis, University of Canterbury, 2008) and 4.88 (as quoted by Mock et al., Physical Review B 96, 245205, 2017), so hole barriers are probably too low. So these values are this method's, and aren't known to be a real contact's.", "properties": {}}, "notes": ["on this polar face the barrier is rough, as the potential's slope in the semiconductor's middle is followed in a straight line to the face", "every interface is clean and at 0 K; the search lets the outer 3 to 4 Å of each crystal mix, which for a reactive metal can take up most or all of the contact, as that may be only 11 Å thick", "the search is short and can miss the lowest arrangement, and the barriers have no image lowering or band bending", "the k-mesh is shifted to leave out the zone's centre, so states at a band's very edge aren't sampled; a negative barrier means that the Fermi level lies in the band, and its size is rough", "VASP supplied the band edges' small steps from the k-mesh to the true extrema, and the spin–orbit shift", "in choosing the cells, any more or less O than a stoichiometric face has was priced at whichever end of the semiconductor's range of chemical potentials favours it least", "the search could add or remove outer atoms, so the element that meets the contact needn't be the one that usually ends this face"], "caution": "Some of these results are doubtful; see the notes after them.", "electron_barrier_eV": 0.04, "hole_barrier_eV": 2.46, "hse06_band_gap_eV": 2.5, "interface_energy_J_per_m2": 0.67, "interface_energy_with_no_reservoir_J_per_m2": 0.67, "values_are": "means over the cells", "cells_without_a_result": 0, "barrier_standard_error_eV": 0.16, "barrier_standard_error_is": "from the 0.27 eV by which such a contact's cells usually scatter", "chemical_potentials_against_the_elements_eV": {"Zn": 0.0, "O": -3.27}, "cells": [{"contact_face": "(0001)", "contact_strains_percent": [-5.9, -5.9], "area_angstrom2": 63.6, "formula": "O63Zn147", "electron_barrier_eV": 0.23, "hole_barrier_eV": 2.27, "interface_energy_J_per_m2": 0.66, "rough_electron_barrier_at_the_opposite_face_eV": -0.08, "k_mesh": [4, 4, 1], "largest_force_eV_per_angstrom": 0.048, "relaxation_settled": true, "thickest_mixed_layer_angstrom": 0.0, "contact_atoms": 84, "contact_atoms_over_3.6_angstrom_from_the_semiconductors": 60, "structure_from_the_learned_potential": {"lattice_angstrom": [[6.478, 5.61, 0.0], [-8.097, 2.805, 0.0], [0.0, 0.097, 43.196]], "species": ["Zn", "Zn", "Zn", "Zn", "Zn", "Zn", "Zn", "Zn", "Zn", "Zn", "Zn", "Zn", "Zn", "Zn", "Zn", "Zn", "Zn", "Zn", "Zn", "Zn", "Zn", "Zn", "Zn", "Zn", "Zn", "Zn", "Zn", "O", "O", "O", "Zn", "O", "O", "Zn", "O", "Zn", "O", "Zn", "Zn", "Zn", "Zn", "O", "O", "O", "Zn", "O", "Zn", "O", "O", "O", "Zn", "Zn", "Zn", "Zn", "Zn", "Zn", "Zn", "Zn", "Zn", "O", "O", "O", "O", "O", "O", "O", "Zn", "Zn", "Zn", "Zn", "Zn", "Zn", "Zn", "O", "O", "O", "O", "O", "O", "O", "Zn", "Zn", "Zn", "Zn", "Zn", "Zn", "Zn", "O", "O", "O", "O", "O", "O", "O", "Zn", "Zn", "Zn", "Zn", "Zn", "Zn", "Zn", "O", "O", "O", "O", "O", "O", "O", "Zn", "Zn", "Zn", "Zn", "Zn", "Zn", "Zn", "O", "O", "O", "O", "O", "O", "O", "Zn", "Zn", "Zn", "Zn", "Zn", "Zn", "Zn", "O", "O", "O", "O", "O", "O", "O", "Zn", "Zn", "Zn", "Zn", "Zn", "Zn", "Zn", "O", "O", "O", "O", "O", "O", "O", "Zn", "Zn", "Zn", "Zn", "Zn", "Zn", "Zn", "Zn", "Zn", "Zn", "Zn", "Zn", "Zn", "Zn", "Zn", "Zn", "Zn", "Zn", "Zn", "Zn", "Zn", "Zn", "Zn", "Zn", "Zn", "Zn", "Zn", "Zn", "Zn", "Zn", "Zn", "Zn", "Zn", "Zn", "Zn", "Zn", "Zn", "Zn", "Zn", "Zn", "Zn", "Zn", "Zn", "Zn", "Zn", "Zn", "Zn", "Zn", "Zn", "Zn", "Zn", "Zn", "Zn", "Zn", "Zn", "Zn", "Zn", "Zn", "Zn", "Zn"], "cartesian_positions_angstrom": [[0.608, 5.187, -16.279], [-3.375, 6.614, -15.937], [-2.586, 2.384, -16.194], [-6.639, 3.8, -16.857], [-0.957, 0.515, -16.006], [-0.974, 7.069, -16.057], [-0.117, 2.853, -15.754], [2.262, 3.326, -16.052], [-5.032, 1.976, -15.804], [-1.76, 4.722, -15.408], [3.053, 5.684, -15.572], [-4.196, 4.263, -16.07], [-1.257, 1.952, -13.595], [1.259, 2.366, -13.483], [0.407, 6.491, -13.673], [-7.67, 2.852, -13.597], [2.07, 4.657, -13.031], [-5.261, 3.301, -13.41], [4.503, 5.208, -13.138], [-2.865, 3.787, -12.881], [-3.679, 1.432, -13.064], [-4.365, 5.637, -13.637], [-0.378, 4.185, -12.96], [-1.961, 6.151, -12.972], [3.239, 5.616, -10.766], [1.637, 2.85, -10.813], [-4.825, 2.788, -10.793], [0.016, 3.755, -10.09], [-1.623, 6.569, -10.107], [-6.475, 3.75, -10.226], [-1.647, 8.422, -10.818], [3.247, 3.742, -10.092], [-1.612, 0.955, -10.117], [-1.591, 2.814, -10.744], [1.614, 6.554, -10.087], [-3.254, 5.607, -10.726], [-3.229, 3.739, -10.082], [0.005, 5.637, -10.722], [-6.474, 3.749, -8.181], [3.241, 3.745, -8.09], [1.621, 6.556, -8.084], [-1.603, 8.433, -7.534], [0.002, 5.616, -7.507], [-1.614, 2.81, -7.506], [-1.613, 0.944, -8.107], [-3.23, 5.621, -7.509], [-3.234, 3.746, -8.077], [1.626, 2.794, -7.525], [-4.871, 2.824, -7.526], [3.245, 5.621, -7.513], [-1.614, 6.557, -8.094], [0.007, 3.743, -8.082], [-4.863, 2.813, -5.525], [-3.235, 5.615, -5.511], [-1.617, 2.805, -5.51], [0.0, 5.613, -5.51], [0.006, 0.007, -5.531], [1.621, 2.8, -5.525], [3.242, 5.614, -5.514], [-6.476, 3.744, -4.916], [3.236, 3.742, -4.92], [-3.239, 3.743, -4.919], [-1.616, 6.554, -4.918], [-1.615, 0.934, -4.917], [0.006, 3.742, -4.917], [1.621, 6.552, -4.921], [-6.478, 3.74, -2.929], [3.239, 3.74, -2.929], [-3.239, 3.74, -2.929], [-1.619, 6.545, -2.929], [-1.619, 0.935, -2.929], [0.0, 3.74, -2.929], [1.619, 6.545, -2.929], [-4.858, 2.805, -2.296], [-3.239, 5.61, -2.296], [-1.619, 2.805, -2.296], [0.0, 5.61, -2.296], [0.0, 0.0, -2.296], [1.619, 2.805, -2.296], [3.239, 5.61, -2.296], [-4.858, 2.805, -0.316], [-3.239, 5.61, -0.316], [-1.619, 2.805, -0.316], [0.0, 5.61, -0.316], [0.0, 0.0, -0.316], [1.619, 2.805, -0.316], [3.239, 5.61, -0.316], [-6.478, 3.74, 0.316], [3.239, 3.74, 0.316], [-3.239, 3.74, 0.316], [-1.619, 6.545, 0.316], [-1.619, 0.935, 0.316], [0.0, 3.74, 0.316], [1.619, 6.545, 0.316], [-6.478, 3.74, 2.296], [3.239, 3.74, 2.296], [-3.239, 3.74, 2.296], [-1.619, 6.545, 2.296], [-1.619, 0.935, 2.296], [0.0, 3.74, 2.296], [1.619, 6.545, 2.296], [-4.858, 2.805, 2.929], [-3.239, 5.61, 2.929], [-1.619, 2.805, 2.929], [0.0, 5.61, 2.929], [0.0, 0.0, 2.929], [1.619, 2.805, 2.929], [3.239, 5.61, 2.929], [-4.859, 2.802, 4.899], [-3.249, 5.6, 4.902], [-1.619, 2.799, 4.899], [0.008, 5.6, 4.903], [-0.001, 0.005, 4.902], [1.618, 2.8, 4.9], [3.236, 5.604, 4.899], [-6.473, 3.738, 5.547], [3.233, 3.739, 5.547], [-3.237, 3.729, 5.548], [-1.62, 6.541, 5.502], [-1.627, 0.932, 5.548], [-0.001, 3.73, 5.547], [1.623, 6.546, 5.548], [-1.621, 6.536, 7.458], [-1.651, 0.922, 7.514], [-6.462, 3.743, 7.516], [-3.22, 3.706, 7.515], [1.632, 6.564, 7.515], [3.219, 3.739, 7.516], [0.001, 3.709, 7.516], [0.002, 5.605, 8.091], [-3.238, 5.598, 8.094], [-0.005, -0.007, 8.093], [1.619, 2.796, 8.194], [-4.85, 2.816, 8.199], [3.218, 5.599, 8.201], [-1.608, 2.779, 8.201], [6.436, 5.584, 10.032], [0.005, 5.636, 10.03], [-3.211, 5.57, 10.033], [1.618, 2.791, 10.174], [3.162, 5.572, 10.177], [-4.841, 2.87, 10.175], [-1.562, 2.735, 10.178], [-1.621, 6.533, 10.686], [-6.556, 3.716, 10.771], [0.029, 3.8, 10.77], [3.284, 3.664, 10.774], [1.572, 6.593, 10.783], [-1.651, 0.851, 10.794], [-3.164, 3.737, 10.788], [-1.618, 6.527, 12.7], [1.076, 6.91, 12.691], [0.03, 4.333, 12.699], [-2.643, 4.003, 12.698], [-7.021, 3.455, 12.698], [3.736, 3.397, 12.705], [4.789, 5.872, 12.705], [-4.844, 3.747, 13.938], [-0.819, 2.32, 13.94], [2.404, 5.14, 13.946], [-3.253, 1.86, 13.95], [1.61, 2.79, 13.974], [-1.89, 8.044, 14.979], [-2.784, 5.543, 14.982], [-0.18, 6.024, 14.999], [-3.496, 3.29, 16.209], [2.142, 6.52, 16.209], [-1.869, 1.359, 16.172], [0.518, 1.844, 16.25], [1.326, 4.224, 16.231], [-5.102, 5.134, 16.243], [-6.081, 2.677, 16.224], [3.986, 4.581, 16.275], [-1.128, 3.948, 16.283], [0.803, 6.966, 18.475], [-2.462, 4.179, 18.588], [-4.878, 3.711, 18.583], [-7.316, 3.263, 18.552], [4.837, 5.598, 18.575], [-1.594, 6.545, 19.153], [-4.072, 6.043, 18.586], [1.607, 2.774, 19.542], [-0.843, 2.304, 18.546], [-3.27, 1.847, 19.516], [2.403, 5.111, 18.582], [-0.004, 4.636, 18.621], [2.017, 6.477, 21.705], [-1.165, 3.556, 20.902], [-3.553, 3.226, 21.935], [-5.997, 2.724, 20.865], [-2.046, 7.816, 21.622], [-0.414, 5.974, 21.782], [-2.839, 5.475, 21.172], [-5.169, 5.105, 21.937], [0.452, 1.741, 21.683], [-1.98, 1.296, 21.912], [3.591, 4.624, 20.913], [1.219, 4.144, 21.899], [0.501, 6.894, 24.852], [-2.64, 4.017, 24.855], [-5.07, 3.531, 24.054], [-7.579, 3.039, 23.975], [4.553, 5.361, 24.195], [-1.959, 6.27, 23.928], [-4.326, 5.862, 24.828], [1.379, 2.654, 24.062], [-0.984, 2.097, 24.908], [-3.449, 1.677, 24.152], [2.158, 4.984, 24.805], [-0.272, 4.494, 24.16]]}, "structure_relaxed_in_r2scan": {"lattice_angstrom": [[6.478, 5.61, 0.0], [-8.097, 2.805, 0.0], [-0.024, 0.13, 43.339]], "species": ["Zn", "Zn", "Zn", "Zn", "Zn", "Zn", "Zn", "Zn", "Zn", "Zn", "Zn", "Zn", "Zn", "Zn", "Zn", "Zn", "Zn", "Zn", "Zn", "Zn", "Zn", "Zn", "Zn", "Zn", "Zn", "Zn", "Zn", "O", "O", "O", "Zn", "O", "O", "Zn", "O", "Zn", "O", "Zn", "Zn", "Zn", "Zn", "O", "O", "O", "Zn", "O", "Zn", "O", "O", "O", "Zn", "Zn", "Zn", "Zn", "Zn", "Zn", "Zn", "Zn", "Zn", "O", "O", "O", "O", "O", "O", "O", "Zn", "Zn", "Zn", "Zn", "Zn", "Zn", "Zn", "O", "O", "O", "O", "O", "O", "O", "Zn", "Zn", "Zn", "Zn", "Zn", "Zn", "Zn", "O", "O", "O", "O", "O", "O", "O", "Zn", "Zn", "Zn", "Zn", "Zn", "Zn", "Zn", "O", "O", "O", "O", "O", "O", "O", "Zn", "Zn", "Zn", "Zn", "Zn", "Zn", "Zn", "O", "O", "O", "O", "O", "O", "O", "Zn", "Zn", "Zn", "Zn", "Zn", "Zn", "Zn", "O", "O", "O", "O", "O", "O", "O", "Zn", "Zn", "Zn", "Zn", "Zn", "Zn", "Zn", "O", "O", "O", "O", "O", "O", "O", "Zn", "Zn", "Zn", "Zn", "Zn", "Zn", "Zn", "Zn", "Zn", "Zn", "Zn", "Zn", "Zn", "Zn", "Zn", "Zn", "Zn", "Zn", "Zn", "Zn", "Zn", "Zn", "Zn", "Zn", "Zn", "Zn", "Zn", "Zn", "Zn", "Zn", "Zn", "Zn", "Zn", "Zn", "Zn", "Zn", "Zn", "Zn", "Zn", "Zn", "Zn", "Zn", "Zn", "Zn", "Zn", "Zn", "Zn", "Zn", "Zn", "Zn", "Zn", "Zn", "Zn", "Zn", "Zn", "Zn", "Zn", "Zn", "Zn", "Zn"], "cartesian_positions_angstrom": [[0.606, 5.225, -16.398], [-3.388, 6.666, -15.906], [-2.582, 2.415, -16.304], [-6.653, 3.843, -16.881], [-0.942, 0.568, -15.938], [-0.975, 7.113, -16.108], [-0.108, 2.916, -15.732], [2.262, 3.37, -16.134], [-5.033, 2.007, -15.853], [-1.762, 4.767, -15.448], [3.043, 5.728, -15.547], [-4.195, 4.295, -16.084], [-1.272, 1.935, -13.586], [1.25, 2.361, -13.521], [0.399, 6.489, -13.672], [-7.686, 2.828, -13.498], [2.049, 4.646, -12.986], [-5.252, 3.274, -13.46], [4.474, 5.192, -13.12], [-2.868, 3.788, -12.882], [-3.691, 1.416, -13.031], [-4.386, 5.623, -13.62], [-0.4, 4.184, -13.01], [-1.985, 6.129, -12.996], [3.244, 5.6, -10.779], [1.637, 2.834, -10.81], [-4.838, 2.777, -10.825], [0.024, 3.734, -10.075], [-1.613, 6.554, -10.112], [-6.47, 3.744, -10.208], [-1.643, 8.413, -10.839], [3.258, 3.721, -10.091], [-1.61, 0.948, -10.114], [-1.586, 2.809, -10.767], [1.612, 6.539, -10.09], [-3.243, 5.58, -10.745], [-3.236, 3.713, -10.076], [0.007, 5.607, -10.731], [-6.472, 3.742, -8.2], [3.244, 3.738, -8.111], [1.624, 6.55, -8.11], [-1.603, 8.426, -7.524], [0.002, 5.612, -7.498], [-1.615, 2.801, -7.492], [-1.612, 0.938, -8.13], [-3.227, 5.613, -7.5], [-3.236, 3.736, -8.099], [1.628, 2.788, -7.512], [-4.872, 2.815, -7.512], [3.246, 5.613, -7.505], [-1.613, 6.552, -8.121], [0.007, 3.737, -8.095], [-4.864, 2.81, -5.532], [-3.235, 5.613, -5.52], [-1.617, 2.803, -5.516], [0.002, 5.613, -5.519], [0.008, 0.006, -5.542], [1.623, 2.798, -5.532], [3.242, 5.612, -5.524], [-6.478, 3.74, -4.902], [3.238, 3.74, -4.908], [-3.24, 3.74, -4.907], [-1.616, 6.552, -4.907], [-1.613, 0.931, -4.906], [0.006, 3.74, -4.907], [1.623, 6.55, -4.908], [-6.478, 3.74, -2.929], [3.239, 3.74, -2.929], [-3.239, 3.74, -2.929], [-1.619, 6.545, -2.929], [-1.619, 0.935, -2.929], [0.0, 3.74, -2.929], [1.619, 6.545, -2.929], [-4.858, 2.805, -2.296], [-3.239, 5.61, -2.296], [-1.619, 2.805, -2.296], [0.0, 5.61, -2.296], [0.0, 0.0, -2.296], [1.619, 2.805, -2.296], [3.239, 5.61, -2.296], [-4.858, 2.805, -0.316], [-3.239, 5.61, -0.316], [-1.619, 2.805, -0.316], [0.0, 5.61, -0.316], [0.0, 0.0, -0.316], [1.619, 2.805, -0.316], [3.239, 5.61, -0.316], [-6.478, 3.74, 0.316], [3.239, 3.74, 0.316], [-3.239, 3.74, 0.316], [-1.619, 6.545, 0.316], [-1.619, 0.935, 0.316], [0.0, 3.74, 0.316], [1.619, 6.545, 0.316], [-6.478, 3.74, 2.296], [3.239, 3.74, 2.296], [-3.239, 3.74, 2.296], [-1.619, 6.545, 2.296], [-1.619, 0.935, 2.296], [0.0, 3.74, 2.296], [1.619, 6.545, 2.296], [-4.858, 2.805, 2.929], [-3.239, 5.61, 2.929], [-1.619, 2.805, 2.929], [0.0, 5.61, 2.929], [0.0, 0.0, 2.929], [1.619, 2.805, 2.929], [3.239, 5.61, 2.929], [-4.858, 2.803, 4.906], [-3.249, 5.6, 4.91], [-1.619, 2.8, 4.906], [0.01, 5.601, 4.91], [-0.001, 0.008, 4.91], [1.618, 2.802, 4.907], [3.236, 5.606, 4.905], [-6.473, 3.739, 5.54], [3.233, 3.741, 5.54], [-3.237, 3.729, 5.542], [-1.62, 6.542, 5.49], [-1.628, 0.933, 5.541], [-0.001, 3.73, 5.54], [1.624, 6.547, 5.542], [-1.621, 6.54, 7.456], [-1.654, 0.926, 7.521], [-6.461, 3.748, 7.522], [-3.221, 3.707, 7.522], [1.635, 6.568, 7.521], [3.216, 3.744, 7.521], [0.002, 3.712, 7.523], [0.001, 5.61, 8.071], [-3.237, 5.6, 8.07], [-0.007, -0.006, 8.074], [1.619, 2.799, 8.179], [-4.852, 2.818, 8.188], [3.218, 5.601, 8.195], [-1.607, 2.782, 8.19], [6.434, 5.592, 10.024], [0.008, 5.65, 10.021], [-3.216, 5.58, 10.02], [1.619, 2.8, 10.184], [3.16, 5.577, 10.194], [-4.844, 2.876, 10.185], [-1.558, 2.742, 10.187], [-1.625, 6.538, 10.652], [-6.56, 3.723, 10.74], [0.029, 3.814, 10.738], [3.285, 3.668, 10.751], [1.571, 6.6, 10.771], [-1.648, 0.857, 10.778], [-3.163, 3.746, 10.75], [-1.623, 6.577, 12.676], [1.051, 6.931, 12.697], [0.009, 4.371, 12.676], [-2.648, 4.038, 12.665], [-7.012, 3.45, 12.687], [3.765, 3.423, 12.706], [4.772, 5.857, 12.703], [-4.838, 3.764, 13.912], [-0.816, 2.333, 13.868], [2.416, 5.147, 13.914], [-3.255, 1.886, 13.892], [1.608, 2.81, 13.909], [-1.885, 8.011, 14.975], [-2.784, 5.518, 14.922], [-0.168, 5.996, 14.938], [-3.494, 3.248, 16.2], [2.132, 6.486, 16.169], [-1.865, 1.33, 16.109], [0.536, 1.816, 16.214], [1.35, 4.19, 16.215], [-5.071, 5.106, 16.214], [-6.078, 2.649, 16.209], [3.992, 4.558, 16.259], [-1.112, 3.926, 16.256], [0.836, 6.99, 18.467], [-2.455, 4.198, 18.558], [-4.868, 3.73, 18.602], [-7.299, 3.284, 18.572], [4.845, 5.61, 18.586], [-1.585, 6.563, 19.13], [-4.082, 6.059, 18.581], [1.622, 2.813, 19.584], [-0.834, 2.321, 18.494], [-3.249, 1.861, 19.538], [2.415, 5.139, 18.6], [0.015, 4.65, 18.596], [1.99, 6.422, 21.714], [-1.186, 3.498, 20.89], [-3.567, 3.176, 21.98], [-5.989, 2.677, 20.913], [-2.054, 7.77, 21.642], [-0.443, 5.912, 21.774], [-2.856, 5.422, 21.144], [-5.176, 5.066, 21.981], [0.442, 1.674, 21.63], [-1.999, 1.245, 21.925], [3.56, 4.568, 20.98], [1.18, 4.088, 21.959], [0.501, 6.932, 24.892], [-2.644, 4.041, 24.904], [-5.063, 3.571, 24.133], [-7.583, 3.078, 24.042], [4.569, 5.401, 24.303], [-1.954, 6.3, 23.96], [-4.329, 5.9, 24.927], [1.377, 2.667, 24.1], [-0.964, 2.118, 25.007], [-3.456, 1.703, 24.176], [2.152, 5.017, 24.828], [-0.277, 4.516, 24.167]]}}, {"contact_face": "(0001)", "contact_strains_percent": [-6.9, -6.9], "area_angstrom2": 36.3, "formula": "O36Zn85", "electron_barrier_eV": 0.13, "hole_barrier_eV": 2.37, "interface_energy_J_per_m2": 0.43, "rough_electron_barrier_at_the_opposite_face_eV": -0.04, "k_mesh": [6, 6, 1], "largest_force_eV_per_angstrom": 0.065, "relaxation_settled": true, "thickest_mixed_layer_angstrom": 0.0, "contact_atoms": 49, "contact_atoms_over_3.6_angstrom_from_the_semiconductors": 38, "structure_from_the_learned_potential": {"lattice_angstrom": [[6.478, 0.0, 0.0], [3.239, 5.61, 0.0], [0.979, 0.294, 43.923]], "species": ["Zn", "Zn", "Zn", "Zn", "Zn", "Zn", "Zn", "Zn", "Zn", "Zn", "Zn", "Zn", "Zn", "Zn", "Zn", "Zn", "O", "O", "O", "O", "Zn", "Zn", "Zn", "Zn", "O", "O", "O", "O", "Zn", "Zn", "Zn", "Zn", "Zn", "Zn", "O", "O", "O", "O", "Zn", "Zn", "Zn", "Zn", "O", "O", "O", "O", "Zn", "Zn", "Zn", "Zn", "O", "O", "O", "O", "Zn", "Zn", "Zn", "Zn", "O", "O", "O", "O", "Zn", "Zn", "Zn", "Zn", "O", "O", "O", "O", "Zn", "Zn", "Zn", "Zn", "O", "O", "O", "O", "Zn", "Zn", "Zn", "Zn", "O", "O", "O", "O", "Zn", "Zn", "Zn", "Zn", "Zn", "Zn", "Zn", "Zn", "Zn", "Zn", "Zn", "Zn", "Zn", "Zn", "Zn", "Zn", "Zn", "Zn", "Zn", "Zn", "Zn", "Zn", "Zn", "Zn", "Zn", "Zn", "Zn", "Zn", "Zn", "Zn", "Zn", "Zn", "Zn", "Zn", "Zn"], "cartesian_positions_angstrom": [[4.11, 1.611, -16.735], [5.944, 3.308, -16.093], [1.746, 2.541, -17.031], [2.271, 0.331, -15.575], [6.551, 0.578, -16.687], [7.794, 4.927, -15.699], [3.579, 3.857, -15.408], [4.992, 2.213, -13.885], [2.684, 1.372, -13.026], [5.588, 4.514, -13.047], [7.492, 3.019, -13.884], [0.4, 0.522, -13.827], [4.655, -0.115, -12.954], [3.218, 3.769, -12.77], [8.123, 2.814, -10.784], [6.465, 5.621, -10.754], [3.25, 3.746, -10.041], [4.866, 0.976, -10.133], [6.5, 3.729, -10.127], [1.575, 0.942, -10.147], [4.86, 2.836, -10.784], [9.69, 5.599, -10.797], [6.486, 3.738, -8.115], [1.608, 0.939, -8.125], [4.873, 2.812, -7.504], [6.475, 0.015, -7.51], [3.236, 0.007, -7.543], [1.618, 2.8, -7.511], [3.242, 3.746, -8.059], [4.862, 0.95, -8.117], [0.0, 0.002, -5.512], [1.618, 2.802, -5.515], [3.24, -0.001, -5.538], [4.864, 2.802, -5.508], [4.856, 0.932, -4.916], [6.483, 3.743, -4.916], [1.623, 0.933, -4.917], [3.238, 3.741, -4.916], [4.858, 0.935, -2.929], [6.478, 3.74, -2.929], [1.619, 0.935, -2.929], [3.239, 3.74, -2.929], [0.0, 0.0, -2.296], [1.619, 2.805, -2.296], [3.239, 0.0, -2.296], [4.858, 2.805, -2.296], [0.0, 0.0, -0.316], [1.619, 2.805, -0.316], [3.239, 0.0, -0.316], [4.858, 2.805, -0.316], [4.858, 0.935, 0.316], [6.478, 3.74, 0.316], [1.619, 0.935, 0.316], [3.239, 3.74, 0.316], [4.858, 0.935, 2.296], [6.478, 3.74, 2.296], [1.619, 0.935, 2.296], [3.239, 3.74, 2.296], [0.0, 0.0, 2.929], [1.619, 2.805, 2.929], [3.239, 0.0, 2.929], [4.858, 2.805, 2.929], [-0.001, -0.01, 4.901], [1.612, 2.793, 4.899], [3.234, -0.004, 4.9], [4.86, 2.803, 4.902], [4.858, 0.931, 5.53], [6.479, 3.739, 5.546], [1.616, 0.928, 5.55], [3.232, 3.729, 5.534], [4.859, 0.929, 7.49], [3.212, 3.707, 7.496], [6.491, 3.749, 7.512], [1.612, 0.918, 7.518], [4.86, 2.806, 8.119], [3.225, 5.58, 8.136], [3.246, 0.01, 8.167], [8.082, 2.782, 8.185], [4.877, 2.835, 10.061], [3.193, 5.517, 10.086], [3.276, 0.055, 10.136], [8.053, 2.746, 10.166], [4.912, 0.976, 10.763], [3.211, 3.657, 10.77], [6.487, 3.79, 10.749], [1.572, 0.857, 10.767], [5.253, 1.394, 12.675], [1.308, 0.424, 12.665], [3.527, 3.524, 12.744], [6.138, 3.926, 12.703], [7.59, 2.472, 14.131], [3.243, 1.016, 14.162], [8.389, 4.898, 14.175], [6.104, 4.114, 15.607], [5.37, 1.612, 15.595], [3.497, 3.276, 15.642], [0.963, 0.099, 15.425], [3.138, 0.788, 16.886], [7.513, 2.304, 16.851], [8.58, 5.003, 16.997], [6.623, 4.102, 18.451], [2.494, 5.194, 19.65], [5.231, 6.165, 19.134], [6.711, 1.911, 20.33], [5.245, 1.776, 18.266], [2.948, 2.976, 18.358], [4.689, 3.739, 20.045], [0.325, 2.058, 22.964], [2.507, 2.799, 21.032], [4.78, 3.606, 22.716], [-0.428, -0.432, 22.407], [6.989, 4.353, 21.232], [2.014, 0.433, 21.964], [4.436, 1.262, 21.412], [6.884, 2.723, 25.411], [2.592, 3.324, 24.153], [4.837, 4.176, 25.79], [5.885, -0.071, 25.473], [3.774, -0.707, 23.93], [1.996, 0.848, 24.708], [4.498, 1.728, 24.448]]}, "structure_relaxed_in_r2scan": {"lattice_angstrom": [[6.478, 0.0, 0.0], [3.239, 5.61, 0.0], [0.993, 0.353, 43.953]], "species": ["Zn", "Zn", "Zn", "Zn", "Zn", "Zn", "Zn", "Zn", "Zn", "Zn", "Zn", "Zn", "Zn", "Zn", "Zn", "Zn", "O", "O", "O", "O", "Zn", "Zn", "Zn", "Zn", "O", "O", "O", "O", "Zn", "Zn", "Zn", "Zn", "Zn", "Zn", "O", "O", "O", "O", "Zn", "Zn", "Zn", "Zn", "O", "O", "O", "O", "Zn", "Zn", "Zn", "Zn", "O", "O", "O", "O", "Zn", "Zn", "Zn", "Zn", "O", "O", "O", "O", "Zn", "Zn", "Zn", "Zn", "O", "O", "O", "O", "Zn", "Zn", "Zn", "Zn", "O", "O", "O", "O", "Zn", "Zn", "Zn", "Zn", "O", "O", "O", "O", "Zn", "Zn", "Zn", "Zn", "Zn", "Zn", "Zn", "Zn", "Zn", "Zn", "Zn", "Zn", "Zn", "Zn", "Zn", "Zn", "Zn", "Zn", "Zn", "Zn", "Zn", "Zn", "Zn", "Zn", "Zn", "Zn", "Zn", "Zn", "Zn", "Zn", "Zn", "Zn", "Zn", "Zn", "Zn"], "cartesian_positions_angstrom": [[4.066, 1.478, -16.92], [5.921, 3.184, -16.05], [1.767, 2.532, -17.087], [2.258, 0.151, -15.712], [6.523, 0.574, -16.658], [7.782, 4.829, -15.769], [3.549, 3.726, -15.418], [5.021, 2.24, -13.706], [2.698, 1.37, -13.155], [5.554, 4.555, -12.982], [7.445, 3.032, -13.728], [0.414, 0.551, -13.886], [4.644, -0.142, -13.025], [3.21, 3.784, -12.801], [8.132, 2.831, -10.79], [6.489, 5.68, -10.782], [3.257, 3.763, -10.048], [4.882, 1.028, -10.145], [6.526, 3.779, -10.124], [1.584, 0.959, -10.135], [4.889, 2.897, -10.844], [9.695, 5.616, -10.795], [6.488, 3.758, -8.14], [1.608, 0.953, -8.141], [4.877, 2.829, -7.496], [6.47, 0.028, -7.504], [3.244, 0.029, -7.536], [1.618, 2.815, -7.5], [3.245, 3.755, -8.083], [4.866, 0.974, -8.152], [0.001, 0.014, -5.524], [1.621, 2.812, -5.522], [3.243, 0.013, -5.548], [4.868, 2.816, -5.519], [4.857, 0.945, -4.906], [6.484, 3.758, -4.906], [1.625, 0.941, -4.908], [3.242, 3.751, -4.908], [4.858, 0.935, -2.929], [6.478, 3.74, -2.929], [1.619, 0.935, -2.929], [3.239, 3.74, -2.929], [0.0, 0.0, -2.296], [1.619, 2.805, -2.296], [3.239, 0.0, -2.296], [4.858, 2.805, -2.296], [0.0, 0.0, -0.316], [1.619, 2.805, -0.316], [3.239, 0.0, -0.316], [4.858, 2.805, -0.316], [4.858, 0.935, 0.316], [6.478, 3.74, 0.316], [1.619, 0.935, 0.316], [3.239, 3.74, 0.316], [4.858, 0.935, 2.296], [6.478, 3.74, 2.296], [1.619, 0.935, 2.296], [3.239, 3.74, 2.296], [0.0, 0.0, 2.929], [1.619, 2.805, 2.929], [3.239, 0.0, 2.929], [4.858, 2.805, 2.929], [0.002, -0.007, 4.907], [1.614, 2.796, 4.904], [3.238, 0.002, 4.905], [4.864, 2.809, 4.907], [4.86, 0.935, 5.527], [6.482, 3.744, 5.543], [1.617, 0.929, 5.546], [3.234, 3.73, 5.532], [4.859, 0.937, 7.498], [3.21, 3.705, 7.505], [6.494, 3.757, 7.522], [1.609, 0.919, 7.526], [4.863, 2.812, 8.114], [3.222, 5.579, 8.126], [3.247, 0.017, 8.162], [8.08, 2.782, 8.179], [4.885, 2.848, 10.068], [3.183, 5.514, 10.086], [3.281, 0.07, 10.146], [8.049, 2.746, 10.179], [4.916, 0.988, 10.756], [3.212, 3.653, 10.754], [6.492, 3.803, 10.739], [1.563, 0.853, 10.745], [5.286, 1.417, 12.685], [1.274, 0.38, 12.646], [3.547, 3.491, 12.741], [6.133, 3.925, 12.71], [7.572, 2.442, 14.117], [3.233, 0.992, 14.115], [8.417, 4.891, 14.134], [6.176, 4.084, 15.62], [5.331, 1.596, 15.565], [3.444, 3.244, 15.663], [0.993, 0.068, 15.361], [3.129, 0.774, 16.863], [7.418, 2.192, 16.93], [8.662, 5.035, 17.042], [6.652, 4.157, 18.418], [2.515, 5.146, 19.673], [5.061, 6.097, 19.052], [6.713, 1.867, 20.441], [5.224, 1.764, 18.237], [2.876, 2.93, 18.384], [4.698, 3.694, 19.947], [0.409, 2.208, 22.999], [2.513, 2.873, 21.091], [4.688, 3.537, 22.544], [-0.474, -0.259, 22.526], [6.903, 4.36, 21.162], [2.029, 0.463, 22.048], [4.359, 1.211, 21.106], [6.945, 2.76, 25.453], [2.652, 3.377, 24.149], [4.921, 4.249, 25.852], [6.027, 0.02, 25.326], [3.68, -0.773, 23.879], [2.099, 0.914, 24.768], [4.577, 1.745, 24.351]]}}, {"contact_face": "(0001)", "contact_strains_percent": [6.7, 6.7], "area_angstrom2": 27.3, "formula": "O27Zn53", "electron_barrier_eV": -0.22, "hole_barrier_eV": 2.72, "interface_energy_J_per_m2": 0.93, "rough_electron_barrier_at_the_opposite_face_eV": 0.17, "k_mesh": [6, 6, 1], "largest_force_eV_per_angstrom": 0.043, "relaxation_settled": true, "thickest_mixed_layer_angstrom": 0.0, "contact_atoms": 26, "contact_atoms_over_3.6_angstrom_from_the_semiconductors": 19, "structure_from_the_learned_potential": {"lattice_angstrom": [[4.858, 2.805, 0.0], [-4.858, 2.805, 0.0], [-1.763, 1.326, 38.189]], "species": ["Zn", "Zn", "Zn", "Zn", "Zn", "Zn", "Zn", "Zn", "Zn", "Zn", "Zn", "O", "O", "O", "Zn", "Zn", "Zn", "O", "O", "O", "Zn", "Zn", "Zn", "O", "O", "O", "Zn", "Zn", "Zn", "O", "O", "O", "Zn", "Zn", "Zn", "O", "O", "O", "Zn", "Zn", "Zn", "O", "O", "O", "Zn", "Zn", "Zn", "O", "O", "O", "Zn", "Zn", "Zn", "O", "O", "O", "Zn", "Zn", "Zn", "O", "O", "O", "Zn", "Zn", "Zn", "Zn", "Zn", "Zn", "Zn", "Zn", "Zn", "Zn", "Zn", "Zn", "Zn", "Zn", "Zn", "Zn", "Zn", "Zn"], "cartesian_positions_angstrom": [[0.808, 4.2, -15.319], [0.832, 1.423, -15.319], [3.229, 2.833, -15.319], [-1.615, 2.814, -15.294], [0.009, 5.625, -13.269], [0.029, 2.753, -13.093], [2.36, 4.224, -13.096], [2.48, 1.476, -13.093], [-1.619, 2.817, -10.841], [1.62, 2.818, -10.827], [0.001, 0.011, -10.711], [1.636, 0.954, -10.112], [-1.632, 0.959, -10.111], [-0.003, 3.734, -10.11], [1.629, 0.946, -8.116], [-1.625, 0.948, -8.115], [0.0, 3.739, -8.115], [0.002, 0.008, -7.527], [1.621, 2.813, -7.507], [-1.618, 2.813, -7.504], [-1.619, 2.808, -5.515], [0.0, 0.004, -5.533], [1.619, 2.808, -5.518], [1.617, 0.938, -4.91], [-1.617, 0.938, -4.91], [0.0, 3.747, -4.91], [1.619, 0.935, -2.929], [-1.619, 0.935, -2.929], [0.0, 3.74, -2.929], [-1.619, 2.805, -2.296], [0.0, 0.0, -2.296], [1.619, 2.805, -2.296], [-1.619, 2.805, -0.316], [0.0, 0.0, -0.316], [1.619, 2.805, -0.316], [1.619, 0.935, 0.316], [-1.619, 0.935, 0.316], [0.0, 3.74, 0.316], [1.619, 0.935, 2.296], [-1.619, 0.935, 2.296], [0.0, 3.74, 2.296], [-1.619, 2.805, 2.929], [0.0, 0.0, 2.929], [1.619, 2.805, 2.929], [-1.618, 2.798, 4.9], [-0.001, -0.006, 4.895], [1.621, 2.8, 4.895], [1.618, 0.931, 5.54], [-1.618, 0.928, 5.549], [0.003, 3.736, 5.543], [1.61, 0.929, 7.496], [0.013, 3.737, 7.502], [3.243, 3.717, 7.51], [-1.618, 2.798, 8.124], [1.62, 2.792, 8.173], [0.006, 5.599, 8.18], [-1.623, 2.807, 10.062], [1.614, 2.775, 10.133], [0.019, 5.593, 10.143], [-1.618, 0.933, 10.732], [-0.006, 3.717, 10.773], [-3.222, 3.72, 10.804], [-1.655, 1.199, 12.642], [-0.205, 3.559, 12.714], [-2.98, 3.594, 12.769], [3.365, 2.238, 14.394], [0.15, 1.625, 14.4], [1.44, 4.352, 14.424], [-1.699, 1.36, 16.42], [-4.19, 2.817, 16.503], [0.683, 2.821, 16.539], [-1.788, 4.065, 16.621], [-0.953, 2.727, 18.668], [1.469, 1.346, 18.677], [1.492, 4.135, 18.645], [3.921, 2.769, 18.644], [-1.764, 1.339, 20.763], [-4.187, 2.735, 20.76], [0.67, 2.736, 20.77], [-1.755, 4.155, 20.753]]}, "structure_relaxed_in_r2scan": {"lattice_angstrom": [[4.858, 2.805, 0.0], [-4.858, 2.805, 0.0], [-1.774, 1.352, 38.202]], "species": ["Zn", "Zn", "Zn", "Zn", "Zn", "Zn", "Zn", "Zn", "Zn", "Zn", "Zn", "O", "O", "O", "Zn", "Zn", "Zn", "O", "O", "O", "Zn", "Zn", "Zn", "O", "O", "O", "Zn", "Zn", "Zn", "O", "O", "O", "Zn", "Zn", "Zn", "O", "O", "O", "Zn", "Zn", "Zn", "O", "O", "O", "Zn", "Zn", "Zn", "O", "O", "O", "Zn", "Zn", "Zn", "O", "O", "O", "Zn", "Zn", "Zn", "O", "O", "O", "Zn", "Zn", "Zn", "Zn", "Zn", "Zn", "Zn", "Zn", "Zn", "Zn", "Zn", "Zn", "Zn", "Zn", "Zn", "Zn", "Zn", "Zn"], "cartesian_positions_angstrom": [[0.797, 4.2, -15.314], [0.821, 1.417, -15.316], [3.222, 2.823, -15.316], [-1.63, 2.8, -15.319], [0.005, 5.625, -13.26], [0.03, 2.761, -13.105], [2.366, 4.214, -13.099], [2.475, 1.462, -13.096], [-1.618, 2.815, -10.844], [1.624, 2.818, -10.839], [-0.0, 0.012, -10.738], [1.634, 0.952, -10.109], [-1.629, 0.956, -10.104], [0.0, 3.735, -10.109], [1.629, 0.945, -8.133], [-1.626, 0.947, -8.13], [0.0, 3.736, -8.134], [0.002, 0.006, -7.521], [1.62, 2.811, -7.5], [-1.618, 2.812, -7.498], [-1.619, 2.808, -5.524], [0.0, 0.003, -5.54], [1.62, 2.808, -5.526], [1.617, 0.937, -4.905], [-1.616, 0.936, -4.906], [0.001, 3.746, -4.905], [1.619, 0.935, -2.929], [-1.619, 0.935, -2.929], [0.0, 3.74, -2.929], [-1.619, 2.805, -2.296], [0.0, 0.0, -2.296], [1.619, 2.805, -2.296], [-1.619, 2.805, -0.316], [0.0, 0.0, -0.316], [1.619, 2.805, -0.316], [1.619, 0.935, 0.316], [-1.619, 0.935, 0.316], [0.0, 3.74, 0.316], [1.619, 0.935, 2.296], [-1.619, 0.935, 2.296], [0.0, 3.74, 2.296], [-1.619, 2.805, 2.929], [0.0, 0.0, 2.929], [1.619, 2.805, 2.929], [-1.616, 2.797, 4.905], [0.002, -0.007, 4.899], [1.623, 2.799, 4.9], [1.62, 0.929, 5.536], [-1.616, 0.926, 5.543], [0.005, 3.735, 5.54], [1.614, 0.927, 7.503], [0.018, 3.736, 7.508], [3.247, 3.714, 7.513], [-1.613, 2.795, 8.118], [1.624, 2.79, 8.167], [0.01, 5.598, 8.177], [-1.611, 2.795, 10.061], [1.627, 2.775, 10.138], [0.021, 5.591, 10.154], [-1.612, 0.927, 10.743], [0.003, 3.712, 10.764], [-3.211, 3.715, 10.786], [-1.64, 1.238, 12.67], [-0.203, 3.513, 12.705], [-2.944, 3.551, 12.739], [3.362, 2.243, 14.379], [0.233, 1.566, 14.382], [1.396, 4.345, 14.417], [-1.707, 1.38, 16.404], [-4.203, 2.808, 16.513], [0.674, 2.804, 16.533], [-1.792, 4.109, 16.649], [-0.976, 2.741, 18.676], [1.458, 1.359, 18.685], [1.459, 4.144, 18.671], [3.9, 2.792, 18.655], [-1.781, 1.35, 20.791], [-4.197, 2.756, 20.767], [0.654, 2.75, 20.776], [-1.764, 4.172, 20.756]]}}], "notes_on_the_results": {"notes": ["at electron barriers under 0.37 eV the Fermi level is inside r²SCAN's own conduction band, whose electrons may hold the barrier up", "in cell 2 the thin contact has sheared, changed its structure or lost its order, as most atoms in its middle have left its crystal's sites, and the interface energy includes what that gained", "the learned potential has this contact's own cell up to 12% from r²SCAN's, so its choice of cells, and the strain energy that the interface energy rests on, are less sure"]}, "run_times": ["structure search with the learned potential PET-MAD, 4 runs (70 to 210 atoms): 370 to 878 s each on 16 vCPUs (AMD EPYC).", "r²SCAN relaxation in our DFT code, 3 runs (80 to 210 atoms): 114 to 233 s each on 16 vCPUs (AMD EPYC, Intel Xeon).", "r²SCAN single point in our DFT code (210 atoms): 913 s on 60 vCPUs (Intel Xeon).", "r²SCAN single point in our DFT code, 2 runs (80 to 121 atoms): 175 to 277 s each on 16 vCPUs (Intel Xeon)."]}